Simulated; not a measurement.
{"formula": "Cu3Ta7O19", "space_group": "P6_3/m", "property": "surface energy and band edges", "of": {"face": "(0 0 0 1)", "termination": "half a plane of O, with O at 1.77 Å beneath it as cut"}, "method": {"name": "r²SCAN on a slab, with HSE06 for the band edges that are marked so", "program": "dft", "known_error": "In our tests on ten faces, ionisation energies were on average 0.4 eV off in HSE06 and 0.8 in r²SCAN, and up to 1.1 and 1.7 too low (MgO), and seven faces' affinities 0.3 and 0.4 eV off on average, and up to 0.9 and 1.2; the surface energy is untested."}, "notes": ["The cut leaves half of one plane on each side, and a face that ends in a whole plane can have very different values.", "The cut breaks 8.9 Ta–O (1.90 Å) bonds per nm², for the two new faces together.", "The slab is bare and stoichiometric. A learned potential (PET-OMat) chose its cut and starting positions, from which r²SCAN relaxed it, with its middle held. A reconstruction may have been missed.", "The values leave out spin–orbit coupling.", "The remaining notes are on the crystal's structure and ground state.", "r²SCAN binds monovalent Cu in oxides too weakly against divalent Cu and the metal, by about 0.1 eV for each Cu atom in our test against measurement. So it makes Cu₂O unstable against CuO and Cu, though the real one is stable.", "r²SCAN puts Cu's and Ag's filled d levels too high, so such a compound's gap is typically 0.8 to 1.5 eV too narrow, and can close."], "structure": {"cell": {"a": 6.229, "c": 20.213}, "sites": [["Cu", "6g", 0.5, 0, 0], ["Ta", "2b", 0, 0, 0], ["Ta", "12i", 0.0295, 0.3354, 0.1566], ["O", "4e", 0, 0, 0.1623], ["O", "4f", "1/3", "2/3", 0.1376], ["O", "6h", 0.0749, 0.362, 0.25], ["O", "12i", 0.029, 0.2773, 0.0563], ["O", "12i", 0.0855, 0.4196, 0.6543]], "relaxed_in": "r²SCAN", "starting_structure": "a calculated one from the Materials Project", "slab": {"atoms": 232, "thickness_A": 40.4, "surface_cell": {"a": 6.23, "b": 10.79, "gamma": 90.0}}}, "values": {"surface_energy_J_per_m2": 1.54, "ionisation_energy_eV": 7.76, "electron_affinity_eV": 6.36, "ionisation_energy_hse06_eV": 8.65, "electron_affinity_hse06_eV": 6.19, "gap_at_face_eV": 1.4, "tensile_surface_stress_averaged_over_directions_N_per_m": 2.5, "outer_atoms_move_out_from_slab_middle_A": {"O": {"least": 0.1, "greatest": 0.26}}}, "ground_state": {"method": "r²SCAN", "program": "dft", "energy_above_hull_meV_per_atom": 20, "magnetic_order": "none"}, "run_times": {"this_property": ["The learned potential PET-OMat, first guess at the structure, which DFT may not use (58 atoms): 28 s on 4 vCPUs (AMD EPYC).", "The learned potential PET-OMat, screening and relaxations of candidate slabs, 4 runs: from 3.4 min (at most 128 atoms, 1 face) to 6.5 min (at most 128 atoms, 3 faces) on 16 vCPUs (Intel Xeon), summing to 20 min.", "r²SCAN single point, 20 runs: from 40 s (116 atoms, 2 k-points, cell with vacuum) to 18 min (174 atoms, 27 k-points, cell with vacuum) on 16 vCPUs (AMD EPYC), summing to 2.0 h.", "r²SCAN single point, 2 runs (58 atoms, 20 k-points): 58 to 62 s each on 4 vCPUs (AMD EPYC).", "r²SCAN relaxation in a fixed cell, 7 runs (cell with vacuum): from 1.8 min (116 atoms, 3 k-points, 7 steps) to 12 min (232 atoms, 6 k-points, 10 steps) on 16 vCPUs (AMD EPYC), summing to 41 min.", "r²SCAN single point with band energies, 4 runs: from 19 s (58 atoms, 50 k-points, bands at 1 k-point) to 18 min (174 atoms, 27 k-points, bands at 11 k-points, cell with vacuum) on 16 vCPUs (AMD EPYC), summing to 36 min.", "r²SCAN single point with band energies (58 atoms, 16 k-points, bands at 1 k-point): 26 s on 4 vCPUs (AMD EPYC).", "HSE06 single point (58 atoms, 16 k-points): 45 s on 16 vCPUs (AMD EPYC).", "HSE06 single point, 3 runs (116 atoms, cell with vacuum): from 41 min (2 k-points) to 2.6 h (4 k-points) on 32 vCPUs, summing to 4.7 h.", "Together these used 207 vCPU-hours.", "These runs were for 5 cuts of its faces together."]}}